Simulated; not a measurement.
{"formula": "La3Ta2N6", "space_group": "I4/mmm", "property": "surface energy and work function", "of": {"face": "(0 0 1)", "termination": "N, with La at 0.34 Å beneath it as cut"}, "method": {"name": "r²SCAN on a slab", "program": "dft", "known_error": "In our r²SCAN tests, work functions were 0.2 eV too low on average and up to 0.7 (37 faces of 16 crystals), and five elements' mean surface energies within 21% of measurement; compounds' are untested."}, "notes": ["The surface stress is rough: in our test on one face of a metal, it went from 0.8 to 1.9 N/m with the mesh and the thickness.", "The cut breaks 24.1 La–La (4.02 Å) and 12.1 La–N (2.46 Å) bonds per nm², for the two new faces together.", "The slab is bare and stoichiometric. A learned potential (PET-OMat) chose its cut and starting positions, from which r²SCAN relaxed it. A reconstruction may have been missed, and no other thickness was tried.", "The values leave out spin–orbit coupling."], "structure": {"cell": {"a": 4.07, "c": 20.177}, "sites": [["La", "2a", 0, 0, 0], ["La", "4e", 0, 0, 0.1805], ["Ta", "4e", 0, 0, 0.3988], ["N", "4e", 0, 0, 0.3024], ["N", "8g", 0, 0.5, 0.0861]], "relaxed_in": "r²SCAN", "starting_structure": "a measured one from the Crystallography Open Database", "slab": {"atoms": 44, "thickness_A": 20.2, "surface_cell": {"a": 5.76, "b": 5.76, "gamma": 90.0}}}, "values": {"surface_energy_J_per_m2": 1.09, "work_function_eV": 1.76, "tensile_surface_stress_averaged_over_directions_N_per_m": 1.2, "outer_atoms_move_out_from_slab_middle_A": {"N": -0.03}}, "ground_state": {"method": "r²SCAN", "program": "dft", "energy_above_hull_meV_per_atom": 0, "magnetic_order": "none"}, "notes_on_the_results": {"notes": ["Relaxing doubles the face's cell."]}, "run_times": {"this_property": ["The learned potential PET-OMat, first guess at the structure, which DFT may not use (11 atoms): 10 s on 4 vCPUs (AMD EPYC).", "The learned potential PET-OMat, screening and relaxations of candidate slabs, 3 runs (at most 112 atoms): from 60 s (1 face) to 4.7 min (13 faces) on 16 vCPUs, summing to 7.2 min.", "r²SCAN relaxation in a fixed cell, 4 runs (cell with vacuum): from 34 s (44 atoms, 49 k-points, 6 steps) to 2.7 min (66 atoms, 20 k-points, 10 steps) on 16 vCPUs (AMD EPYC), summing to 5.3 min.", "r²SCAN single point, 8 runs: from 35 s (11 atoms, 1,428 k-points) to 89 s (66 atoms, 42 k-points, cell with vacuum) on 16 vCPUs (AMD EPYC), summing to 7.2 min.", "Together these used 5.3 vCPU-hours.", "These runs were for 4 cuts of its faces together."]}}